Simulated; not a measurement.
{"formula": "ErBi2O4I", "space_group": "P4/mmm", "property": "effective masses", "method": {"name": "r²SCAN without spin–orbit coupling or phonons, as the bare bands' conductivity masses, averaged over each edge's carriers at 300 K", "program": "Our DFT code and BoltzTraP2 26.3.1", "known_error": "Without spin–orbit coupling, masses in compounds of Tl, Pb, Bi, Po or At can be far off, and in our tests on two lead chalcogenides were about four times the measured ones or more."}, "notes": ["A carrier's mass is the harmonic mean over directions.", "The distance to the next band is the least at one k-point, among the states within 0.1 eV of the edge.", "Spin–orbit coupling on its heavy atoms can change the masses markedly.", "Real 4f levels, which are left out, can lie within the gap, and then take the place of a band edge.", "Values are capped at 50 mₑ. A heavier mass is only rough, and the interpolation's noise can make it far too light.", "The remaining notes are on the crystal's structure and ground state.", "Er is calculated as trivalent, with its 4f electrons held in the core, so their moment and levels are left out. Its PAW file is pslibrary's, regenerated with an added f projector that was set by agreement with VASP.", "The gap in r²SCAN is typically 20 to 30% too narrow, by our tests.", "With spin–orbit coupling a gap in r²SCAN is usually too narrow, so it needn't be nearer the real one than the gap without.", "The ground state's values with spin–orbit coupling are our DFT code's without it, plus the changes that VASP finds in r²SCAN, since our DFT code can't add it with our PAW files that hold 4f electrons in the core."], "caution": "The crystal's structure or ground state is in some doubt; see the notes after the results.", "structure": {"cell": {"a": 3.889, "c": 9.667}, "sites": [["Er", "1a", 0, 0, 0], ["Bi", "2h", 0.5, 0.5, 0.2532], ["O", "4i", 0, 0.5, 0.1394], ["I", "1b", 0, 0, 0.5]], "relaxed_in": "r²SCAN", "starting_structure": "a measured one from the Crystallography Open Database"}, "values": {"electron_mass_mₑ": 0.24, "electron_masses_by_direction_mₑ": {"in the ab plane": 0.19, "along c": 0.46}, "electron_density_of_states_mass_mₑ": 0.25, "effective_density_of_conduction_states_at_300_K_per_cm3": 3.2e+18, "conduction_bottom_at": "Γ", "distance_to_the_next_conduction_band_eV": 1.73, "hole_mass_mₑ": 0.74, "hole_masses_by_direction_mₑ": {"in the ab plane": 0.49, "along c": "over 50"}, "hole_density_of_states_mass_mₑ": 3.3, "effective_density_of_valence_states_at_300_K_per_cm3": 1.5e+20, "valence_top_at": "X", "distance_to_the_next_valence_band_eV": 0.21}, "ground_state": {"method": "r²SCAN", "program": "our DFT code", "energy_above_hull_meV_per_atom": 0, "magnetic_order_without_4f_moments": "none"}, "notes_on_the_results": {"notes": ["Holes, whose edge lies at X: 0.49 mₑ in the ab plane and 250 along c, with a harmonic mean of 0.74. Their density-of-states mass, with all bands and valleys, is 3.27 mₑ. At the edge's own wavevector, the next band lies 0.70 eV lower. Among the states within 0.1 eV of the edge, that vertical distance falls to about 0.21 eV.", "The remaining notes are on the crystal's structure and ground state.", "The ground state's band edges weren't searched for again with spin–orbit coupling, so its gap with that may be too wide."]}, "run_times": {"this_property": ["Our DFT code, r²SCAN single point with band energies, 2 runs (8 atoms, 72 k-points): 11 s (bands at 50 k-points) and 19 s (bands at 186 k-points) on 4 vCPUs (AMD EPYC).", "Our DFT code, r²SCAN single point with band energies, 4 runs (8 atoms, 72 k-points): from 8 s (bands at 251 k-points) to 18 s (bands at 320 k-points) on 16 vCPUs, summing to 44 s.", "BoltzTraP2, band interpolation and Boltzmann transport (8 atoms, 3 bands, 699 irreducible k-points): 24 s on 4 vCPUs (AMD EPYC).", "Together these used 15 vCPU-minutes."]}}